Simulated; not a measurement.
{"formula": "MgZnNi4O8", "space_group": "C2/m", "property": "Bader charges", "method": {"name": "r²SCAN+U (U = 2.4 eV on Ni), with Bader's analysis of the density", "program": "our DFT code", "known_error": "In our tests on over 100 crystals, our DFT code's and VASP's mean charges of an element differed by 0.01 e in the median, and by about 0.3 e at most, in perchlorates, where our DFT code's match a calculation with all the electrons."}, "notes": ["Sites are numbered by element in the order of the structure's list, and are given only where an element's atoms differ by 0.05 e or more.", "A Bader charge is not an oxidation state: in a salt it's usually smaller, and in an alloy it also counts how the atoms share the space.", "Our own script averages the atoms' charges, and gives any maximum of the density on a bond between two like atoms of a non-metal or metalloid to those atoms.", "The remaining notes are on the crystal's structure and ground state.", "In our tests on oxides of divalent Mn or Ni, the gap in r²SCAN with a U was mostly too narrow, by up to 1.8 eV.", "r²SCAN+U can choose the wrong magnetic order, or give one to a crystal that really has none."], "values": {"mean_charges_e": {"Mg": 1.76, "Zn": 1.37, "Ni": 1.42, "O": -1.1}, "charges_of_unlike_sites_e": {"Ni1": 1.33, "Ni2": 1.35, "Ni3": 1.51, "O1": -0.97, "O2": -1.03, "O3": -1.21}, "mean_basin_volumes_Å3": {"Mg": 4.6, "Zn": 8.7, "Ni": 7.7, "O": 12.1}}, "structure": {"cell": {"a": 10.135, "b": 5.729, "c": 5.957, "beta": 125.31}, "sites": [["Mg", "2a", 0, 0, 0], ["Zn", "2b", 0, 0.5, 0], ["Ni", "2c", 0, 0, 0.5], ["Ni", "2d", 0, 0.5, 0.5], ["Ni", "4f", 0.25, 0.25, 0.5], ["O", "4i", 0.247, 0, 0.702], ["O", "4i", 0.2517, 0, 0.2954], ["O", "8j", 0.0242, 0.2489, 0.2744]], "relaxed_in": "r²SCAN+U (U = 2.4 eV on Ni)", "starting_structure": "a calculated one from the Materials Project"}, "ground_state": {"method": "r²SCAN+U", "program": "our DFT code", "energy_above_hull_meV_per_atom": 41, "magnetic_order": "antiferromagnetic"}, "run_times": {"this_property": ["Our DFT code, r²SCAN+U single point with Bader charges (28 atoms, 160 k-points, spin-polarised): 71 s on 16 vCPUs (AMD EPYC)."]}}